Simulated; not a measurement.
{"formula": "LaCoGe3", "space_group": "I4mm", "property": "surface energy and work function", "of": {"face": "(1 0 0)", "termination": "LaCoGe3, with LaCoGe3 at 2.17 Å beneath it as cut"}, "method": {"name": "r²SCAN on a slab", "program": "dft", "known_error": "In our r²SCAN tests, work functions were 0.2 eV too low on average and up to 0.7 (37 faces of 16 crystals), and five elements' mean surface energies within 21% of measurement; compounds' are untested."}, "notes": ["The slab has no spin, so any moment that Co would take up at the face is left out.", "The surface stress is rough: in our test on one face of a metal, it went from 0.8 to 1.9 N/m with the mesh and the thickness.", "The cut breaks 18.7 La–Ge (3.14 to 3.35 Å), 9.3 La–Co (3.48 Å), 4.7 Co–Ge (2.35 Å) and 4.7 Ge–Ge (2.77 Å) bonds per nm², for the two new faces together.", "The slab is bare and stoichiometric. A learned potential (PET-OMat) chose its cut and starting positions, from which r²SCAN relaxed it. A reconstruction may have been missed, and no other thickness was tried."], "structure": {"cell": {"a": 4.342, "c": 9.855}, "sites": [["La", "2a", 0, 0, 0], ["Co", "2a", 0, 0, 0.3341], ["Ge", "2a", 0, 0, 0.5667], ["Ge", "4b", 0, 0.5, 0.2415]], "relaxed_in": "r²SCAN", "starting_structure": "a measured one from the Crystallography Open Database", "slab": {"atoms": 30, "thickness_A": 13.0, "surface_cell": {"a": 4.34, "b": 9.86, "gamma": 90.0}}}, "values": {"surface_energy_J_per_m2": 1.06, "work_function_eV": 3.96, "tensile_surface_stress_averaged_over_directions_N_per_m": 2.3, "outer_atoms_move_out_from_slab_middle_A": {"La": -0.11, "Co": -0.22, "Ge": 0.07}}, "ground_state": {"method": "r²SCAN", "program": "dft", "energy_above_hull_meV_per_atom": 0, "magnetic_order": "none"}, "run_times": {"this_property": ["The learned potential PET-OMat, first guess at the structure, which DFT may not use (5 atoms): 10 s on 4 vCPUs (AMD EPYC).", "The learned potential PET-OMat, screening and relaxations of candidate slabs, 3 runs (at most 112 atoms): from 31 s (1 face) to 2.6 min (12 faces) on 16 vCPUs (AMD EPYC), summing to 3.8 min.", "r²SCAN relaxation in a fixed cell, 5 runs (cell with vacuum): from 15 s (15 atoms, 81 k-points, 5 steps) to 1.8 min (20 atoms, 81 k-points, 6 steps) on 16 vCPUs (AMD EPYC), summing to 5.3 min.", "r²SCAN single point, 4 runs: from 68 s (30 atoms, 78 k-points, cell with vacuum) to 2.7 min (40 atoms, 70 k-points, cell with vacuum) on 16 vCPUs (AMD EPYC), summing to 7.0 min.", "r²SCAN single point, 5 runs: from 55 s (15 atoms, 169 k-points, cell with vacuum) to 1.8 min (5 atoms, 2,873 k-points) on 4 vCPUs (AMD EPYC), summing to 6.4 min.", "Together these used 4.7 vCPU-hours.", "These runs were for 5 cuts of its faces together."]}}